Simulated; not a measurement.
{"formula": "Sr3MgGeN4", "space_group": "Pnna", "property": "vacancy", "of": {"defect": "Sr vacancy", "site": ["Sr", "8e", 0.1127, 0.1532, 0.4094], "charge": 0}, "method": {"name": "r²SCAN supercell, relaxed in a fixed cell", "program": "dft", "known_error": "In 25 pure metals the vacancy's energy was 0.3 eV from the measured one on average and up to 1.1 eV off, and five vacancies other than O's in compounds with a gap were 0.2 to 1.1 eV too low; no alloy or metallic compound was checked, and of magnetic compounds only two oxides, whose O vacancies were 0.3 and 0.9 eV too high."}, "notes": ["It is in a supercell of 72 atoms that repeats every 11.3 Å.", "In the compound the chemical potential of Sr is at most its element's, and wherever it is lower, the vacancy costs less by as much.", "Only the neutral defect was calculated, though in a crystal with a gap a charged one may cost less.", "An element's sites are numbered in the order in which the structure lists them.", "The remaining notes are on the crystal's structure and ground state.", "The gap in r²SCAN is typically 20 to 30% too narrow, by our tests."], "caution": "Some of these results are doubtful; see the notes after them.", "structure": {"cell": {"a": 5.94, "b": 10.328, "c": 9.613}, "sites": [["Sr", "4c", 0.25, 0, 0.0925], ["Sr", "8e", 0.1127, 0.1532, 0.4094], ["Mg", "4d", 0.6576, 0.25, 0.25], ["Ge", "4c", 0.25, 0, 0.7681], ["N", "8e", 0.0152, 0.0839, 0.6641], ["N", "8e", 0.1175, 0.6364, 0.6284]], "relaxed_in": "r²SCAN", "starting_structure": "a measured one from the Crystallography Open Database"}, "values": {"formation_energy_with_its_atom_put_in_its_element_eV": 4.85, "the_same_with_no_atom_moved_eV": 6.24, "element_as": "fcc Sr (space group Fm-3m, ferromagnetic in r²SCAN, unlike the real metal; the moments lower that metal by about 8 meV per Sr atom)", "change_of_net_moment_muB": null}, "ground_state": {"method": "r²SCAN", "program": "dft", "energy_above_hull_meV_per_atom": 0, "magnetic_order": "none"}, "notes_on_the_results": {"notes": ["Of the sites that DFT relaxed, the cheapest is Sr2.", "Relaxing moves the nearest atoms: 5 N by 0.12 to 0.22 Å outwards. The only distance that shortens by 0.4 Å or more, to under 3.6 Å, is N–Sr, from 3.42 to 2.78 Å.", "It has no moment. A state with 1.9 μB lies 0.07 eV lower in this cell. It was set aside, since it lies higher once each has its estimated correction for band filling. That estimate is rough for such a vacancy, so its moment is unsure. The crystal's gap in r²SCAN is 1.98 eV, and the vacancy leaves 2.0 holes in the valence band or near it. Electrons or holes crowd the band of so small a cell, and an estimate of that, 0.21 eV, has been taken off the energy. Even so, the vacancy's energy can lie 0.5 eV from a lone one's.", "Many real oxides, nitrides and halides trap a hole on one or two anions beside a cation's vacancy, and a functional without exact exchange tends to spread it. So such a vacancy's empty levels may lie much deeper in the gap, and nothing here shows that it is a shallow acceptor.", "A learned potential (PET-OMat) gave DFT its first guesses, and found no other low minimum by pushing the atoms around this vacancy. From the undistorted crystal, DFT reached the same energy. Eight further starting structures for DFT had a new bond between two of the vacancy's anions. Those gave no clearly lower form. Also relaxed: Sr1 from its first guess, 0.54 eV higher (its largest move is Sr's 0.25 Å); Sr2 from a starting structure with bonded anions, 1.24 eV higher (its largest move is N's 1.89 Å, its shortest new contact is N–N at 1.38 Å and its highest filled level lies about 0.6 eV above the valence band); Sr1 from a starting structure with bonded anions, 1.82 eV higher (its largest move is N's 1.15 Å and its shortest new contact is N–N at 1.77 Å); Sr1 from a starting structure with bonded anions, 2.05 eV higher; Sr1 from a starting structure with bonded anions, 4.29 eV higher."]}, "run_times": {"this_property": ["The learned potential PET-OMat, relaxations of a supercell with a vacancy (71 atoms, 2 defect positions): 49 s on 16 vCPUs (AMD EPYC).", "r²SCAN relaxation in a fixed cell, 20 runs (4 k-points): from 16 s (71 atoms, 4 steps) to 83 s (71 atoms, spin-polarised, 7 steps) on 16 vCPUs, summing to 15 min.", "r²SCAN single point, 29 runs (71 atoms): from 13 s to 1.9 min (both of those: 4 k-points, spin-polarised) on 16 vCPUs, summing to 19 min.", "r²SCAN single point, 2 runs (36 atoms): 21 s (8 k-points) and 38 s (32 k-points) on 4 vCPUs (Intel Xeon).", "Together these used 9.5 vCPU-hours.", "Its runs, timed or not, include those on the perfect crystal, but not any shared ones behind its element's energy."]}}